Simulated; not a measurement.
{"formula": "RbSb", "space_group": "P2_12_12_1", "property": "relaxed structure and ground state", "method": {"name": "r²SCAN+D4", "program": "dft", "in_general": "The crystal is relaxed with density functional theory in a plane-wave PAW code, using r²SCAN+D4, with spin. That is r²SCAN, a meta-GGA functional, with the D4 correction for dispersion forces. DFT starts from a learned potential's guess (PET-MAD or PET-OMat) where that lies near the starting structure, and from the starting structure too where the guess goes far. A few collinear magnetic orders are tried wherever a moment survives, and the relaxation keeps the starting symmetry unless such an order lowers it. All this is at 0 K, for perfectly ordered crystals, without zero-point energy, spin–orbit coupling or a Hubbard U. D4 adds an attraction between pairs of atoms, whose strength goes by their elements, their numbers of neighbours and their estimated charges, and a term for triples. For many elements the pairs' strength can change abruptly with the number of neighbours, which put steps of up to 40 meV per atom in the energies of their measured crystals as we scaled the cells. Such steps turned up with Be, Na, Mg, K, Ca, Cr, Mn, Fe, Co, Ni, Rb, Sr, Tc, Ru, Pd, In, Sn, Cs, Ba, Eu, Re, Os, Tl and Pb, though seldom with some of them. Smaller ones, of up to about 7 meV per atom, also turned up with some of the other elements, most often Mo and W."}, "notes": ["The dispersion term of r²SCAN+D4 can change abruptly with an atom's number of neighbours. As we scaled measured crystals' cells, this put steps of up to 11 meV per atom in the energies of some with Rb. We didn't check this crystal or its elements' references for such a step. One could make its cell and energy wrong."], "values": {"volume_Å3_per_atom": 42.64, "density_g_per_cm3": 4.04, "formation_energy_eV_per_atom": -0.543, "band_gap_eV": 0.84, "least_direct_gap_eV": 0.84, "magnetic_order": "none"}, "structure": {"cell": {"a": 7.225, "b": 7.351, "c": 12.845}, "sites": [["Rb", "4a", 0.0924, 0.1011, 0.4181], ["Rb", "4a", 0.1739, 0.3415, 0.7858], ["Sb", "4a", 0.0897, 0.5547, 0.5334], ["Sb", "4a", 0.1752, 0.1711, 0.1202]], "relaxed_in": "r²SCAN+D4", "starting_structure": "a measured one from the Crystallography Open Database", "before_relaxation": {"space_group": "P2_12_12_1", "cell": {"a": 7.197, "b": 7.315, "c": 12.815}, "sites": [["Rb", "4a", 0.0926, 0.1028, 0.4169], ["Rb", "4a", 0.1744, 0.3443, 0.7866], ["Sb", "4a", 0.0897, 0.5551, 0.5341], ["Sb", "4a", 0.174, 0.1701, 0.1194]]}}, "measured": ["Measured at an unlisted temperature: a = 7.197 Å, b = 7.315 Å and c = 12.815 Å (Zeitschrift für Naturforschung B 34, 1678, 1979; COD 7221396). The relaxed volume is 1.1% larger. In the measured cell, the relaxed fractional coordinates put every atom within 0.03 Å of its measured place."], "notes_on_the_results": {"notes": ["Relaxed RbSb: space group P2_12_12_1, 16 atoms in the primitive cell, 42.64 Å³ per atom, 4.04 g/cm³", "Neighbours: Rb1 has 7 Sb at 3.65 to 4.28 Å and 6 Rb (2 at 4.02 to 4.04 and 4 at 4.67 to 4.75 Å) [1 more Sb at 4.64 Å]. Rb2 has 8 Sb (5 at 3.65 to 3.82 and 3 at 4.31 to 4.47 Å) and 6 Rb (2 at 4.02 to 4.04 and 4 at 4.55 to 4.75 Å). Sb1 has 2 Sb at 2.86 and 2.88 Å (117° apart) and 6 Rb at 3.65 to 3.86 Å [1 more Rb at 4.28 Å]. Sb2 has 2 Sb at 2.86 and 2.88 Å (110° apart) and 8 Rb at 3.68 to 4.47 Å [1 more Rb at 4.64 Å].", "Formation energy: −0.543 eV per atom, from bcc Rb (space group Im-3m) and rhombohedral Sb (space group R-3m).", "Magnetism: no moments survive from a start with parallel spins.", "Band gap (r²SCAN+D4): 0.84 eV, direct, at Γ."]}, "run_times": {"this_calculation": ["r²SCAN+D4 single point (16 atoms, 18 k-points, spin-polarised): 81 s on 4 vCPUs (Intel Xeon).", "r²SCAN+D4 relaxation, 2 runs (16 atoms): 9 s (75 k-points, 2 steps) and 16 s (36 k-points, 6 steps) on 16 vCPUs (AMD EPYC).", "r²SCAN+D4 single point with band energies (16 atoms, 36 k-points, bands at 72 k-points): 23 s on 16 vCPUs (AMD EPYC).", "r²SCAN+D4 single point with band energies (16 atoms, 36 k-points, bands at 4 k-points): 42 s on 4 vCPUs (Intel Xeon).", "Together these used 21 vCPU-minutes."]}}